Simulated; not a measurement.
{"material": "amorphous Fe₈₇P₁₃", "nominal_atomic_percent": {"Fe": 87.0, "P": 13.0}, "how_its_cells_were_made": "The learned potential PET-OMat-S 1.0 cooled 4 melts of about 100 atoms (starting temperature 1600 to 1700 K) at 18 to 53 K/ps, with its pressure corrected to DFT's, to 45% of their starting temperature, and then to 300 K in a few ps. VASP, in r²SCAN at one k-point, with collinear spin from a ferromagnetic start, then relaxed each glass's atoms and volume at 0 K. So fast a quench leaves more disorder than a real glass has, and the composition may really crystallise or unmix.", "cell": "Number 3 of 4. One cell's values scatter about the glass's.", "atoms_in_the_cell": {"Fe": 90, "P": 14}, "structure": {"method": "A learned potential's quench, relaxed in r²SCAN by VASP.", "cubic_cell_side_angstrom": 10.769, "positions_angstrom": {"Fe": [[0.39, 9.72, 8.63], [9.41, 7.89, 10.43], [1.89, 5.1, 9.8], [8.39, 0.52, 3.16], [7.43, 1.26, 7.98], [10.03, 5.44, 3.52], [1.3, 1.71, 2.84], [5.57, 7.97, 4.67], [2.92, 2.83, 10.01], [7.6, 7.76, 8.71], [1.81, 0.83, 0.28], [0.78, 2.73, 8.7], [0.67, 3.04, 0.44], [5.12, 8.21, 9.05], [8.91, 9.63, 7.58], [2.6, 0.85, 8.68], [2.69, 4.47, 1.2], [3.8, 7.77, 2.99], [2.47, 7.89, 5.27], [5.18, 3.66, 2.76], [0.42, 9.61, 0.37], [5.1, 2.99, 0.28], [1.67, 6.17, 3.13], [9.91, 5.71, 6.01], [6.81, 3.59, 9.21], [4.54, 3.17, 5.43], [10.73, 7.7, 4.63], [9.51, 2.78, 3.25], [6.26, 4.94, 5.03], [4.54, 8.75, 0.81], [9.83, 1.12, 7.7], [5.63, 0.85, 1.94], [1.05, 7.51, 9.47], [7.94, 6.61, 4.59], [6.57, 9.43, 6.57], [4.85, 2.31, 8.3], [10.66, 10.0, 3.11], [1.51, 5.53, 5.46], [6.81, 3.16, 6.68], [8.86, 10.46, 9.86], [3.49, 1.13, 6.47], [6.49, 1.23, 10.11], [4.76, 10.48, 8.15], [7.34, 2.63, 1.56], [0.17, 5.74, 0.81], [3.95, 5.77, 5.15], [6.0, 6.34, 2.77], [8.33, 1.17, 5.71], [7.65, 4.54, 3.05], [6.75, 2.37, 4.14], [4.22, 0.57, 10.57], [2.42, 9.59, 7.21], [6.78, 8.73, 2.56], [6.61, 4.85, 0.77], [8.58, 9.49, 4.98], [4.27, 9.93, 5.41], [0.17, 3.27, 5.97], [9.13, 3.51, 7.71], [4.49, 6.12, 0.74], [0.07, 9.77, 6.04], [4.31, 4.74, 9.53], [8.58, 3.9, 5.22], [2.73, 9.38, 9.97], [9.2, 4.09, 1.14], [0.7, 7.55, 6.99], [3.01, 6.36, 7.54], [8.46, 6.49, 1.74], [6.08, 6.91, 6.82], [2.85, 10.38, 1.99], [6.49, 10.53, 4.3], [4.12, 1.22, 3.91], [2.19, 7.56, 0.99], [2.72, 3.53, 7.21], [5.08, 4.76, 7.27], [1.17, 1.06, 6.79], [1.96, 10.49, 4.61], [3.37, 2.12, 1.7], [2.67, 3.83, 3.78], [9.77, 6.53, 8.42], [8.87, 9.38, 1.39], [6.75, 7.29, 0.31], [8.36, 5.49, 10.03], [5.79, 1.06, 6.13], [10.06, 1.14, 1.39], [0.8, 5.06, 7.7], [6.61, 9.62, 0.1], [7.75, 5.4, 7.26], [10.73, 7.73, 1.96], [8.9, 2.42, 10.0], [10.51, 1.07, 4.69]], "P": [[8.95, 8.13, 3.24], [4.77, 9.79, 3.09], [0.71, 4.02, 2.5], [6.27, 5.92, 9.11], [10.73, 0.94, 9.85], [7.84, 0.54, 0.97], [6.89, 9.95, 8.76], [1.71, 8.56, 3.18], [8.63, 7.61, 6.57], [3.86, 5.54, 2.88], [4.3, 8.19, 6.77], [3.28, 7.04, 9.8], [10.33, 4.47, 9.65], [2.09, 2.1, 5.0]]}}, "density": {"method": "The volume that VASP's r²SCAN gave after the learned potential's quench.", "known_error": "Against 31 measured amorphous metals it was 3% high on average, and its root-mean-square error in a change was 9%.", "g_per_cm3": 7.26}}